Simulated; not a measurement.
{"formula": "AgPbBiCl6", "space_group": "P-31c", "property": "refractive index and optical absorption", "method": {"name": "r²SCAN with spin–orbit coupling, by independent particles, with the shift that would give HSE06's gap without the coupling, and without excitons, local fields or phonons", "program": "dft", "known_error": "In our tests it missed 15 measured gaps of compounds of Tl, Pb or Bi by 0.4 eV on average, mostly too low, and eight refractive indices were 4% too high."}, "notes": ["Each transition is smeared by 0.1 eV, which limits how well an onset is placed.", "In our tests on five halides of Tl or Pb, HSE06's gap with the coupling was 0.4 to 1.0 eV narrower than the measured one.", "The remaining notes are on the crystal's structure and ground state.", "r²SCAN+rVV10 puts Cu's and Ag's filled d levels too high, so such a compound's gap is typically 1 to 2 eV too narrow, and can close.", "With spin–orbit coupling a gap in r²SCAN+rVV10 is usually too narrow, so it needn't be nearer the real one than the gap without."], "values": {"refractive_index_at_long_wavelengths": 2.14, "electronic_permittivity": 4.57, "refractive_index_at_589_nm": 2.29, "refractive_index_at_589_nm_by_polarisation": {"across c": 2.29, "along c": 2.28}, "birefringence_at_long_wavelengths": 0.013, "birefringence_at_589_nm": 0.011, "abbe_number": null, "onset_of_direct_absorption_at_1_per_μm_eV": 2.68, "onset_above_band_gap_eV": 0.18, "onset_of_direct_absorption_at_10_per_μm_eV": 2.93, "direct_absorption_at_589_nm_per_μm": 0, "efficiency_of_an_ideal_solar_cell_0.5_μm_thick_by_direct_absorption_percent": 8.8}, "structure": {"cell": {"a": 6.9, "c": 12.506}, "sites": [["Ag", "2c", "1/3", "2/3", 0.25], ["Pb", "2b", 0, 0, 0], ["Bi", "2d", "2/3", "1/3", 0.25], ["Cl", "12i", 0.0011, 0.3504, 0.6268]], "relaxed_in": "r²SCAN+rVV10", "starting_structure": "a calculated one from the Alexandria database"}, "ground_state": {"method": "r²SCAN+rVV10", "program": "dft", "energy_above_hull_meV_per_atom": 32, "magnetic_order": "none"}, "notes_on_the_results": {"notes": ["Every transition is moved up by 0.65 eV, which without the coupling would make the least direct gap 3.71 eV, as in HSE06. The coupling narrows r²SCAN's least direct gap by 1.11 eV, to 1.95 eV, which the shift makes 2.60 eV. It narrows r²SCAN's band gap by 1.20 eV, and the same change turns the 3.71 eV in HSE06 into 2.51 eV.", "The polarisations' onsets lie close together: their spread, from where one reaches 1 per μm to where all do, is 0.04 eV.", "Up to 10 eV, the mean ε₂, smoothed by 0.1 eV, has peaks of 1.9 at 3.1 eV, 3.4 at 4.0 eV and 5.6 at 5.4 eV.", "The mean index rises by 0.1871 from 656 to 486 nm, for an Abbe number of 6.9, which doesn't count, since the crystal absorbs at or near those wavelengths.", "Sunlight (AM1.5G) offers 6.1 mA/cm² above the band gap of 2.51 eV, of which a film 500 nm thick on a mirror, with no reflection at its front, absorbs 4.4 by direct transitions. With only the radiative loss of a perfect absorber with that gap, a film's efficiency would be 8.8%.", "Without the coupling, by the same functional and shift, absorption would reach 1 per μm at 3.71 eV, which is at its band gap of 3.71 eV; the index at 589 nm would be 2.16; the Abbe number would be 16.0; a film's efficiency would be 0.5%."]}, "run_times": {"this_property": ["r²SCAN single point, 2 runs (18 atoms): 7 s (32 k-points) and 8 s (75 k-points) on 4 vCPUs (AMD EPYC).", "r²SCAN single point with band energies, 3 runs (18 atoms, 32 k-points): from 9 s (bands at 25 k-points) to 15 s (bands at 49 k-points) on 16 vCPUs (Intel Xeon), summing to 33 s.", "HSE06 single point with band energies (18 atoms, 32 k-points, bands at 3 k-points): 63 s on 16 vCPUs (Intel Xeon).", "r²SCAN+SOC single point with band energies (18 atoms, 32 k-points, with a search for the band edges over many further k-points): 26 s on 16 vCPUs (Intel Xeon).", "r²SCAN+SOC single point with independent-particle optics (18 atoms, 48 k-points, 1,296-point k-mesh for the optics, 362 bands): 11 min on 16 vCPUs (Intel Xeon).", "r²SCAN single point with independent-particle optics (18 atoms, 48 k-points, 1,296-point k-mesh for the optics, 181 bands): 2.1 min on 16 vCPUs (Intel Xeon).", "r²SCAN single point with independent-particle optics (18 atoms, 48 k-points, 181 bands, k·p interpolation between the k-points): 39 s on 4 vCPUs (AMD EPYC).", "Together these used 4.1 vCPU-hours."]}}